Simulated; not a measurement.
{"film": "amorphous Ga–Zn oxide (Ga:Zn = 1:2)", "defect": "none", "method": "Plane-wave PAW DFT in VASP 6.6.1, with the potentials In_d, Ga_d_GW, Zn, O and H, at 450 eV, in a periodic amorphous cell of about 72 metal atoms, made self-consistent at the one k-point (¼, ¼, ¼). Each run begins with a rough one in PBEsol, which in a charged cell gives a BRMIX warning, as it starts from neutral atoms. Every run is a single point at a structure that r²SCAN relaxed in our DFT code, in a cell that a learned potential had quenched. r²SCAN and LAK are meta-GGAs, and HSE06 is a screened hybrid. A shift is a core electron's binding energy, as XPS sees it, less its element's mean in the perfect cell. An initial-state shift has no hole, and is that of the depth of r²SCAN's 1s level, for the metals too. A shift with the hole comes from the cost in total energy of taking an electron from one atom's O 1s, In 3d, Ga 2p or Zn 2p shell and out of the cell, while the valence electrons relax, without spin, and the atoms and the other core electrons are held. That cost less the 1s level's depth is set against its mean over eight O, or two atoms of that metal, drawn at random from the perfect cell, and the difference is added to the initial-state shift. So a cell's drawn atoms of one element have the same mean shift in every method, and the methods' agreement on the metals is partly by construction. The crystals were relaxed in r²SCAN in VASP, and then run likewise. In, Ga and Zn count as bonded to O within 2.65, 2.35 and 2.5 Å, and to H within 2.45, 2.2 and 2.25, and H to O within 1.3.", "film's_making": "The film is modelled by 7 cubic, periodic and stoichiometric cells of 156 atoms, with no surface and no hydrogen of their own. A learned potential cooled each from a melt, at 30 K/ps from 1,900 to 700 K, at no pressure. Most compositions were cooled more slowly, but those like this one then tend to crystallise. 1 more of this film's cells was dropped for beginning to crystallise. r²SCAN relaxed the cells to zero pressure, though a cube keeps a shear stress of about 1 GPa, and aged them: it put a vacancy (neutral, and +2) or a proton at each O, or a hydride beside each metal atom, relaxed, undid that and relaxed again, and kept any form that was over 0.04 eV lower with no O–O or metal–metal bond. A wider search can still find lower ones. A sputtered or ALD film isn't made so, and its structure may differ.", "known_errors": "An initial-state shift can have the wrong sign beside a defect: in our first 450 or so defects, r²SCAN's hole added 0.4 to 1.0 eV at a hydroxyl, and took 0.3 to 1.0 eV from a metal with trapped electrons, 0.2 ± 0.1 from a hydride's metal and 0.1 ± 0.2 from an O beside a vacancy. Beside a charged defect that was alone, with no free carriers, the shifts would be roughly 0.2 eV higher for each positive charge and lower for each negative one, which can be 100% of them, and that isn't added. The few drawn atoms leave the zero of the shifts with a hole unsure by about 0.04 eV, or 8% of a shift of 0.5 eV. In five defects' cells, a cutoff of 600 eV or four k-points moved r²SCAN's shifts by at most 0.01 eV, or 2% of their mean size. Between gases, such shifts were within about 5% of those of PySCF with all electrons, though each metal had only two or three gases. No larger cell was tried, and no second code has repeated a film.", "lab_check": "Against hydroxyls' measured O 1s shifts in eight crystalline hydroxides and oxyhydroxides, r²SCAN's were 14% (0.16 eV) off on average, mostly too small, which passes our bar of 25%. LAK's and HSE06's were 12% off. In amorphous InGaZnO₄, ZnGa₂O₄ and ZnAl₂O₄, seven separations of O 1s from a metal's line, less the same in that metal's own oxide, were 92% (0.23 eV) off in r²SCAN, which misses that bar, though the sources themselves scatter by 0.1 to 0.3 eV. The shifts of metal–metal bonds in GaSe and InSe had the right sign and were 33% too small, but are too few for a test. No shift at a vacancy or a hydride was checked.", "series": "XPS shifts: perfect cells of amorphous Ga–Zn oxide (Ga:Zn = 1:2)", "cell": {"name": "cell 5", "atoms": "Ga24 Zn48 O84", "side_Å": 12.67, "film's_density_g/cm³": 5.14}, "atoms": [{"line": "Ga 2p of atom 14", "neighbours": "O at 1.80, 1.84, 1.88 and 1.90 Å; nearest metal Zn at 3.11 Å", "initial-state_shift_in_r²SCAN_eV": -0.19, "shift_with_the_hole_eV": {"r²SCAN": -0.21, "LAK": -0.21, "HSE06": -0.2}}, {"line": "Ga 2p of atom 17", "neighbours": "O at 1.83, 1.83, 1.85 and 1.89 Å; nearest metal Zn at 3.02 Å", "initial-state_shift_in_r²SCAN_eV": -0.35, "shift_with_the_hole_eV": {"r²SCAN": -0.33, "LAK": -0.33, "HSE06": -0.34}}, {"line": "Zn 2p of atom 67", "neighbours": "O at 1.94, 1.95, 1.97 and 2.05 Å; nearest metal Zn at 2.74 Å", "initial-state_shift_in_r²SCAN_eV": 0.27, "shift_with_the_hole_eV": {"r²SCAN": 0.2, "LAK": 0.23, "HSE06": 0.19}}, {"line": "Zn 2p of atom 69", "neighbours": "O at 1.85, 1.88 and 1.92 Å; nearest metal Ga at 3.01 Å", "initial-state_shift_in_r²SCAN_eV": 0.21, "shift_with_the_hole_eV": {"r²SCAN": 0.28, "LAK": 0.25, "HSE06": 0.28}}, {"line": "O 1s of atom 79", "neighbours_(and_how_many_O_each_metal_has)": "Ga at 1.91 Å (4 O), Zn at 1.97 Å (4 O), Zn at 2.09 Å (4 O), Zn at 2.21 Å (4 O)", "initial-state_shift_in_r²SCAN_eV": 0.06, "shift_with_the_hole_eV": {"r²SCAN": -0.1, "LAK": -0.11, "HSE06": -0.12}}, {"line": "O 1s of atom 85", "neighbours_(and_how_many_O_each_metal_has)": "Ga at 1.84 Å (4 O), Zn at 1.88 Å (4 O), Zn at 1.90 Å (4 O)", "initial-state_shift_in_r²SCAN_eV": -0.04, "shift_with_the_hole_eV": {"r²SCAN": 0.07, "LAK": 0.03, "HSE06": 0.08}}, {"line": "O 1s of atom 93", "neighbours_(and_how_many_O_each_metal_has)": "Ga at 1.88 Å (4 O), Ga at 1.88 Å (4 O), Zn at 1.95 Å (4 O)", "initial-state_shift_in_r²SCAN_eV": 0.11, "shift_with_the_hole_eV": {"r²SCAN": 0.15, "LAK": 0.17, "HSE06": 0.16}}, {"line": "O 1s of atom 105", "neighbours_(and_how_many_O_each_metal_has)": "Ga at 1.80 Å (4 O), Zn at 1.91 Å (4 O), Zn at 1.92 Å (4 O)", "initial-state_shift_in_r²SCAN_eV": -0.8, "shift_with_the_hole_eV": {"r²SCAN": -0.73, "LAK": -0.74, "HSE06": -0.77}}, {"line": "O 1s of atom 117", "neighbours_(and_how_many_O_each_metal_has)": "Ga at 1.82 Å (4 O), Zn at 1.95 Å (4 O), Zn at 1.96 Å (4 O)", "initial-state_shift_in_r²SCAN_eV": 0.08, "shift_with_the_hole_eV": {"r²SCAN": 0.04, "LAK": 0.08, "HSE06": 0.04}}, {"line": "O 1s of atom 141", "neighbours_(and_how_many_O_each_metal_has)": "Ga at 1.82 Å (4 O), Ga at 1.89 Å (4 O), Zn at 2.00 Å (4 O)", "initial-state_shift_in_r²SCAN_eV": 0.18, "shift_with_the_hole_eV": {"r²SCAN": 0.27, "LAK": 0.29, "HSE06": 0.3}}, {"line": "O 1s of atom 143", "neighbours_(and_how_many_O_each_metal_has)": "Ga at 1.91 Å (4 O), Zn at 2.00 Å (4 O), Zn at 2.00 Å (4 O), Zn at 2.04 Å (4 O)", "initial-state_shift_in_r²SCAN_eV": 0.45, "shift_with_the_hole_eV": {"r²SCAN": 0.33, "LAK": 0.31, "HSE06": 0.35}}, {"line": "O 1s of atom 144", "neighbours_(and_how_many_O_each_metal_has)": "Ga at 1.84 Å (4 O), Zn at 1.89 Å (4 O), Zn at 1.94 Å (4 O)", "initial-state_shift_in_r²SCAN_eV": 0.01, "shift_with_the_hole_eV": {"r²SCAN": 0.03, "LAK": 0.03, "HSE06": 0.02}}], "initial-state_shifts_of_all_its_atoms_in_r²SCAN_eV": {"Ga": {"atoms": 24, "standard_deviation": 0.24, "least": -0.35, "most": 0.48, "mean_by_neighbours,_where_three_or_more_have_them": {"the 18 with 4 O": 0.0, "the 5 with 5 O": 0.01}}, "Zn": {"atoms": 48, "standard_deviation": 0.34, "least": -0.71, "most": 0.95, "mean_by_neighbours,_where_three_or_more_have_them": {"the 3 with 3 O": 0.68, "the 43 with 4 O": -0.05}}, "O": {"atoms": 84, "standard_deviation": 0.37, "least": -1.02, "most": 0.82, "mean_by_neighbours,_where_three_or_more_have_them": {"the 15 with Ga2Zn": 0.08, "the 7 with Ga2Zn2": 0.19, "the 4 with Ga3": -0.06, "the 23 with GaZn2": -0.3, "the 24 with GaZn3": 0.18, "the 9 with Zn4": 0.03}}}, "mean_binding_energy_of_O_1s_less_a_metal_line's,_less_the_same_in_its_crystalline_oxide_eV": {"Ga 2p, against β-Ga₂O₃": {"r²SCAN": -0.05, "LAK": -0.01, "HSE06": -0.05}, "Zn 2p, against ZnO": {"r²SCAN": -0.19, "LAK": -0.15, "HSE06": -0.18}}, "mean_seconds_for_one_hole_on_16_vCPUs,_with_the_last_two_starting_from_r²SCAN's_orbitals": {"the start in PBEsol": 215, "r²SCAN": 274, "LAK": 291, "HSE06": 2226}, "run_times": ["r²SCAN ground state, with core levels and field gradients, in VASP (156 atoms): 606 s on 16 vCPUs (AMD EPYC).", "single points with a core hole in r²SCAN, then LAK, then HSE06, in VASP, 12 runs (156 atoms): 2,132 to 4,404 s each on 16 vCPUs (AMD EPYC, Intel Xeon).", "LAK ground state, with core levels and field gradients, in VASP (156 atoms): 540 s on 16 vCPUs (AMD EPYC).", "HSE06 ground state, with core levels and field gradients, in VASP (156 atoms): 2,691 s on 16 vCPUs (AMD EPYC)."]}